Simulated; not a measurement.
{"formula": "K3AmSi2O7", "space_group": "Cmcm", "property": "relaxed structure and formation energy", "method": {"name": "r²SCAN", "program": "dft", "known_error": "On compounds of Pa to Cm in our tests, with or without rVV10, it missed over 50 measured formation enthalpies by 0.07 to 0.08 eV per atom and 147 volumes by 2.2% on average."}, "notes": ["One compound that might be among its lowest competing phases, KAm₉Si₆O₂₆ (structure by analogy, space group P3, with 42 atoms in its primitive cell), went uncalculated, so the energy above the hull may be too low.", "DFT took every step of the relaxation. No distortion of lower symmetry was looked for, except any that an order of spins or orbitals brings, so the crystal may be unstable against one.", "The values with spin–orbit coupling rest on a further run, with no atom moved and the spins started along c. All the others leave it out. With Pa to Cm we haven't tested the coupling's effect on the formation energy against measurement, and it can differ much between functionals and between programs.", "The hull is built from a list of measured and predicted phases of these elements, in the same method. Most of those were relaxed by a learned potential and then loosely by DFT, which in a few left the potential's cell as it was.", "In our tests the cohesive energies of Th to Cm missed by up to 1 eV per atom.", "The density takes Am's mass number as 243.", "A label such as K1 counts that element's sites, in the structure's order.", "Nearly all the compounds of Am from which the hull is built are copies of like elements' compounds, so a missing competing phase is likelier than usual.", "A partly filled 5f shell has several states in r²SCAN, and a calculation can end in one that is up to 0.1 eV per atom above the lowest, with another gap and another ranking of the magnetic orders. An order of the 5f electrons can distort a crystal far more here than it really does: in our tests it strained a cubic one by 3.5%. In our tests against measurement, r²SCAN bound trivalent americium too weakly, by about 0.8 eV for each Am atom, and tetravalent by 0.4. So it can make americium divalent where it really isn't.", "The moments on americium are the spins alone, without the orbital moment. In trivalent americium, the usual kind, the orbital moment cancels the spin, so americium may really have no moment.", "Americium has no stable isotope, so this crystal is radioactive.", "With spin–orbit coupling a gap in r²SCAN is usually too narrow, so it needn't be nearer the real one than the gap without.", "r²SCAN can choose the wrong magnetic order, or give one to a crystal that really has none."], "caution": "Some of these results are doubtful; see the notes after them.", "structure": {"cell": {"a": 5.831, "b": 10.147, "c": 14.231}, "sites": [["K", "4c", 0, 0.0254, 0.25], ["K", "8f", 0, 0.3245, 0.5927], ["Am", "4a", 0, 0, 0], ["Si", "8f", 0, 0.3418, 0.136], ["O", "4c", 0, 0.3074, 0.25], ["O", "8f", 0, 0.1999, 0.0831], ["O", "16h", 0.2286, 0.4251, 0.1096]], "relaxed_in": "r²SCAN", "before_relaxation": {"source": "a guess, made by putting other elements into another crystal's structure, with its cell estimated from like compounds, by learned potentials and a fit to DFT's volumes", "space_group": "P6_3/mmc", "cell": {"a": 5.887, "c": 14.382}, "sites": [["K", "2b", 0, 0, 0.25], ["K", "4f", "1/3", "2/3", 0.5866], ["Am", "2a", 0, 0, 0], ["Si", "4f", "1/3", "2/3", 0.1351], ["O", "2c", "1/3", "2/3", 0.25], ["O", "12k", 0.1822, 0.3644, 0.099]]}}, "values": {"formation_energy_eV_per_atom": -2.779, "energy_above_hull_meV_per_atom": 6, "cohesive_energy_eV_per_atom": 5.4, "band_gap_eV": 0.64, "gap_is_direct": false, "least_direct_gap_eV": 0.65, "density_g_per_cm3": 4.17, "volume_Å3_per_atom": 16.19, "magnetic_order": "ferromagnetic", "kind_of_order_is_decided_in_this_method": false, "net_moment_μB_per_formula_unit": 6.0, "formation_energy_with_spin_orbit_eV_per_atom": -2.789, "band_gap_with_spin_orbit_eV": 0.48, "dimensions_of_bonding": 3, "is_polar": false, "nearest_neighbours_Å": {"Si–O": 1.62, "Am–O": 2.35, "K–O": 2.74}, "neighbours": {"K1": "7 O (4 at 2.74, 1 at 2.86 and 2 at 2.96 Å)", "K2": "9 O at 2.80 to 3.33 Å and 1 Si at 3.26 Å [2 more O at 3.91 Å]", "Am": "6 O at 2.35 Å [AmO₆ octahedron, angles 85 to 95°]", "Si": "4 O (2 at 1.62, 1 at 1.63 and 1 at 1.66 Å) [SiO₄ tetrahedron]", "O1": "2 Si at 1.66 Å (156° apart) and 1 K at 2.86 Å", "O2": "1 Si at 1.63 Å, 1 Am at 2.35 Å and 4 K (1 at 2.80, 2 at 2.93 and 1 at 2.96 Å)", "O3": "1 Si at 1.62 Å, 1 Am at 2.35 Å and 4 K at 2.74 to 3.33 Å"}, "shortest_distances_of_other_pairs_Å": {"Si–Si": 3.24, "K–Am": 3.55, "Am–Si": 3.85, "K–K": 3.98}, "lowest_mixture_of_other_formulas": [{"formula": "K2SiO3", "space_group": "Cmce", "share_of_atoms": 0.692, "formation_energy_eV_per_atom": -2.538, "structure_is_by_analogy": true}, {"formula": "Am2SiO5", "space_group": "P2_1/c", "share_of_atoms": 0.308, "formation_energy_eV_per_atom": -3.233, "structure_is_by_analogy": true}], "energy_above_that_mixture_meV_per_atom": -27}, "notes_on_the_results": {"notes": ["The crystal's relaxation began in space group P6_3/mmc with 26 atoms in the primitive cell, and didn't keep that symmetry.", "Through its 6 O, Am shares corners with 6 Si. Through its 4 O, Si shares corners with 3 Am and 1 Si (Si–O–Si 156°). That count leaves out K.", "The formation energy is relative to bcc K, distorted double hcp Am (antiferromagnetic in r²SCAN, unlike the real metal), diamond Si and O₂ molecules.", "The crystal lies 6 meV per atom above another structure of this formula, one built by analogy with a form of K₃SmSi₂O₇, in space group P6_3/mcm. That structure has a formation energy of −2.785 eV per atom and 16.4 Å³ per atom, and is listed with 78 atoms in its primitive cell. On its own mesh of k-points, that structure's gap is 0.4 eV in r²SCAN (a full calculation may find another magnetic order, and a gap that differs by about 1 eV).", "The K₂SiO₃ in the mixture lies 5 meV per atom below a measured form, which is in space group P2_1/c (COD 1530995).", "The magnetic order is undecided, since the lowest states are too close to rank with confidence.", "The starting structure's symmetry leaves electrons in a partly filled degenerate level, so strains that split it were tried too, and led to this state.", "Spin–orbit coupling, which the search of orders leaves out, splits an f shell's levels by itself, so the real crystal may gain nothing by distorting.", "The band gap is indirect, from a point near k = (0.66, 0, 0) to a point near k = (0.49, 0, 0). At their nearest, the two edges' k-points lie 0.18 Å⁻¹ apart. Both edges of the gap belong to the majority spin. The least direct gap within one spin lies at a point near k = (0.57, 0, 0). r²SCAN puts the filled 5f levels of americium too high and the empty ones too low, so the real gap may be much wider than r²SCAN's, as it was by 1.5 to 2 eV in our tests of three dioxides. Here k is in the reciprocal axes of the conventional cell.", "Spin–orbit coupling changes the gap by at most a third, and on average narrows the direct gaps by under a third of the least one, so the bands are taken not to be inverted by it."]}, "run_times": {"relaxation_and_ground_state": ["r²SCAN single point, 3 runs (26 atoms, spin-polarised): from 65 s (32 k-points) to 71 s (30 k-points, light settings) on 4 vCPUs (Intel Xeon), summing to 3.4 min.", "r²SCAN single point, 22 runs (spin-polarised): from 10 s (26 atoms, 48 k-points, light settings) to 4.3 min (52 atoms, 98 k-points) on 16 vCPUs, summing to 23 min.", "r²SCAN relaxation, 5 runs (spin-polarised): from 74 s (26 atoms, 147 k-points, 2 steps) to 87 min (52 atoms, 64 k-points, 21 steps) on 16 vCPUs, summing to 1.8 h.", "r²SCAN single point with band energies, 3 runs (26 atoms, spin-polarised): from 30 s (147 k-points, bands at 21 k-points) to 1.9 min (147 k-points, bands at 78 k-points) on 16 vCPUs, summing to 3.2 min.", "r²SCAN+SOC single point with band energies, 2 runs (26 atoms, 30 k-points): 7.7 min (with a search for the band edges over many further k-points) and 12 min (bands at 17 k-points) on 16 vCPUs.", "Together these used 41 vCPU-hours."]}}